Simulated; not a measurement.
{"formula": "C8H6CdCl2N4", "space_group": "Cmcm", "property": "relaxed structure and formation energy", "method": {"name": "r²SCAN+rVV10", "program": "dft", "known_error": "On molecular and organic crystals with hydrogen in our tests, none with a Hubbard U, it put 14 formation energies 0.1 eV per atom below their measured enthalpies, and made volumes 5% too small, on average. Its competing phases and elements may have used any of our builds. Put on one zero, their energies agreed within 0.13 meV per atom in nine of ten, but about one magnetic run in fifty ended in another state."}, "notes": ["The hull is built from a list of measured and predicted phases of these elements, in the same method. Most of those were relaxed by a learned potential and then loosely by DFT, which in a few left the potential's cell as it was.", "The formation energy leaves out zero-point energy, which matters with so much hydrogen.", "An organic compound can lie far above the hull and still keep, since its bonds change only over high barriers.", "The groups are judged by their atoms' distances, and leave out bonds to metals.", "A label such as C1 counts that element's sites, in the structure's order.", "The formation energy is relative to hcp Cd, graphite, N₂ molecules, H₂ molecules and Cl₂ molecules.", "Our list of phases has no other structure of this formula, so none was compared.", "The gap in r²SCAN+rVV10 is typically 20 to 30% too narrow, by our tests."], "values": {"formation_energy_eV_per_atom": -0.083, "energy_above_hull_meV_per_atom": 308, "cohesive_energy_eV_per_atom": 4.79, "band_gap_eV": 2.12, "gap_is_direct": true, "least_direct_gap_eV": 2.12, "density_g_per_cm3": 2.26, "volume_Å3_per_atom": 11.93, "magnetic_order": "none", "covalent_groups_of_non_metals_per_formula_unit": {"C8H6N4": 1}, "dimensions_of_bonding": 2, "is_polar": false, "nearest_neighbours_Å": {"C–H": 1.08, "C–N": 1.33, "N–N": 1.33, "C–C": 1.39, "Cd–N": 2.36, "Cd–Cl": 2.59}, "neighbours": {"Cd": "2 N at 2.36 Å and 4 Cl (2 at 2.59 and 2 at 2.67 Å) [CdN₂Cl₄ octahedron, angles 84 to 96°]", "C1": "3 C (1 at 1.39, 1 at 1.41 and 1 at 1.47 Å)", "C2": "1 H at 1.08 Å and 2 C at 1.39 Å (C–C–C 118°)", "C3 and C4": "1 H at 1.08 Å, 1 N at 1.33 Å and 1 C at 1.39 to 1.41 Å (N–C–C 123 to 124°)", "N1": "1 N at 1.33 Å, 1 C at 1.33 Å (N–N–C 121°) and 1 Cd at 2.36 Å", "N2": "1 C at 1.33 Å and 1 N at 1.33 Å (C–N–N 119°)", "H1, H2 and H3": "1 C at 1.08 Å", "Cl": "2 Cd at 2.59 and 2.67 Å (90° apart)"}, "shortest_distances_of_other_pairs_Å": {"Cd–Cd": 3.72}, "lowest_mixture_of_other_formulas": [{"formula": "Cd(NH3)2Cl2", "space_group": "C2/m", "share_of_atoms": 0.524, "formation_energy_eV_per_atom": -0.738, "structure_is_from": "the Materials Project"}, {"formula": "C", "share_of_atoms": 0.381}, {"formula": "N2", "space_group": "P4_2/mnm", "share_of_atoms": 0.095, "formation_energy_eV_per_atom": -0.047, "structure_is_from": "the Materials Project"}], "energy_above_that_mixture_meV_per_atom": 308}, "measured": ["Measured at 223 K: a = 11.737 Å, b = 11.651 Å and c = 7.548 Å (Domasevitch et al., Acta Crystallographica C, 2012; COD 2018604). The relaxed volume is 2.9% smaller. In the measured cell, the relaxed fractional coordinates put every atom but H within 0.06 Å of its measured place, and every H within 0.22 Å. A measured place of H is often rough, above all where it was found with X-rays, which hardly see H and put it too near the atom that it is bonded to.", "Measured: volume 12.29 Å³/atom (223 K, diffraction)."], "structure": {"cell": {"a": 11.688, "b": 11.552, "c": 7.421}, "sites": [["Cd", "4c", 0, 0.0103, 0.25], ["C", "8g", 0.063, 0.4893, 0.25], ["C", "8g", 0.1269, 0.3881, 0.25], ["C", "8g", 0.1262, 0.5929, 0.25], ["C", "8g", 0.2452, 0.3984, 0.25], ["N", "8g", 0.2015, 0, 0.25], ["N", "8g", 0.2394, 0.5982, 0.25], ["H", "8g", 0.0844, 0.6766, 0.25], ["H", "8g", 0.0894, 0.3025, 0.25], ["H", "8g", 0.2003, 0.8229, 0.25], ["Cl", "8f", 0, 0.161, 0.5091]], "relaxed_in": "r²SCAN+rVV10", "before_relaxation": {"source": "a measured one from the Crystallography Open Database", "space_group": "Cmcm", "cell": {"a": 11.737, "b": 11.651, "c": 7.548}, "sites": [["Cd", "4c", 0, 0.0092, 0.25], ["C", "8g", 0.0635, 0.4922, 0.25], ["C", "8g", 0.1257, 0.3925, 0.25], ["C", "8g", 0.126, 0.5941, 0.25], ["C", "8g", 0.2433, 0.4008, 0.25], ["N", "8g", 0.2016, 0.0003, 0.25], ["N", "8g", 0.2393, 0.5984, 0.25], ["H", "8g", 0.0857, 0.6638, 0.25], ["H", "8g", 0.0894, 0.3206, 0.25], ["H", "8g", 0.2138, 0.8326, 0.25], ["Cl", "8f", 0, 0.1572, 0.507]]}}, "notes_on_the_results": {"notes": ["DFT reaches this structure both by itself and after a learned potential has taken the relaxation's first steps. No distortion of lower symmetry was looked for, except any that an order of spins or orbitals brings, so the crystal may be unstable against one.", "Through its 2 N and 4 Cl, Cd shares edges with 2 Cd. That count leaves out C.", "The strongest bonds, judged by their lengths, form layers, and the shortest contact between those is H–H at 2.17 Å. Between atoms other than H it is C–N at 3.47 Å.", "No moments survive from a start with parallel spins.", "The band gap is direct, at Γ."]}, "run_times": {"relaxation_and_ground_state": ["The learned potential PET-MAD, first guess at the structure, which DFT may not use (42 atoms): 20 s on 4 vCPUs (Intel Xeon).", "r²SCAN+rVV10 single point, 2 runs (42 atoms, 3×3×3 k-mesh, spin-polarised): 11 to 12 s each on 16 vCPUs (AMD EPYC).", "r²SCAN+rVV10 relaxation, 4 runs (42 atoms): from 8 s (3×3×3 k-mesh, 5 steps) to 24 s (3×3×3 k-mesh, 9 steps) on 16 vCPUs (AMD EPYC), summing to 65 s.", "r²SCAN+rVV10 single point with band energies, 2 runs (42 atoms, 3×3×3 k-mesh): 7 s (bands at 4 k-points) and 12 s (bands at 43 k-points) on 16 vCPUs (AMD EPYC).", "Together these used 30 vCPU-minutes."]}}